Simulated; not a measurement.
{"formula": "C30H38N6O2", "space_group": "P-1", "property": "electric field gradients and quadrupole couplings", "method": {"name": "r²SCAN+rVV10", "program": "dft", "known_error": "In our tests on 74 crystals, 83 quadrupole couplings of various elements lay typically 10% from the measured ones, and within 25% four times in five, though small ones can be far off."}, "notes": ["The gradients are for atoms at rest. Vzz is the tensor's principal value of largest size. A coupling is the size of eQVzz/h, for the isotope's tabulated quadrupole moment Q (Stone, IAEA, INDC(NDS)-0833, 2021). A site's number counts its element's sites in the structure's order.", "Our tests had no ²H, and no ¹⁴N in a molecule. Where water or a CH₃, NH₃ or NH₄ group turns, a measured coupling is an average, and can be far smaller."], "caution": "Some of these results are doubtful; see the notes after them.", "structure": {"cell": {"a": 8.535, "b": 8.967, "c": 10.506, "alpha": 116.28, "beta": 98.19, "gamma": 103.08}, "sites": [["C", "2i", -0.0052, 0.3399, 0.1523], ["C", "2i", 0.0222, 0.1888, 0.6603], ["C", "2i", 0.038, 0.1409, 0.7709], ["C", "2i", 0.0959, 0.2872, 0.2471], ["C", "2i", 0.1359, 0.8505, 0.4337], ["C", "2i", 0.1724, 0.2731, 0.6414], ["C", "2i", 0.1906, 0.1717, 0.8572], ["C", "2i", 0.2157, 0.4459, 0.3893], ["C", "2i", 0.2893, 0.3981, 0.5003], ["C", "2i", 0.3278, 0.3047, 0.7269], ["C", "2i", 0.3407, 0.256, 0.8381], ["C", "2i", 0.3532, 0.6357, 0.097], ["C", "2i", 0.4254, 0.9585, 0.5073], ["C", "2i", 0.4359, 0.9082, 0.6191], ["C", "2i", 0.4999, 0.7708, 0.9667], ["H", "2i", 0.0098, 0.2046, 0.2757], ["H", "2i", 0.0762, 0.9249, 0.2154], ["H", "2i", 0.0915, 0.7754, 0.9482], ["H", "2i", 0.0787, 0.5844, 0.7856], ["H", "2i", 0.0745, 0.4216, 0.1188], ["H", "2i", 0.149, 0.5371, 0.4421], ["H", "2i", 0.1356, 0.8188, 0.5228], ["H", "2i", 0.1667, 0.2067, 0.1849], ["H", "2i", 0.1962, 0.1304, 0.9395], ["H", "2i", 0.2519, 0.5826, -0.0025], ["H", "2i", 0.3184, 0.5187, 0.3657], ["H", "2i", 0.3551, 0.3031, 0.4541], ["H", "2i", 0.3745, 0.5161, 0.6001], ["H", "2i", 0.3581, 0.5267, 0.1163], ["H", "2i", 0.3246, 0.7344, 0.1904], ["H", "2i", 0.3698, 0.7347, 0.909], ["H", "2i", 0.4393, 0.3642, 0.7067], ["H", "2i", 0.444, 0.0863, 0.9791], ["H", "2i", 0.436, 0.2889, 0.1161], ["O", "2i", 0.1494, 0.3191, 0.5362], ["N", "2i", 0.2759, 0.9235, 0.4163], ["N", "2i", 0.4318, 0.8597, 0.7045], ["N", "2i", 0.4913, 0.2908, 0.9268]], "relaxed_in": "r²SCAN+rVV10", "starting_structure": "a measured one from the Crystallography Open Database"}, "values": {"sites": {"C1": {"Vzz_1e21_V_per_m2": 0.39, "asymmetry": 0.39}, "C2": {"Vzz_1e21_V_per_m2": 1.14, "asymmetry": 0.48}, "C3": {"Vzz_1e21_V_per_m2": 3.43, "asymmetry": 0.14}, "C4": {"Vzz_1e21_V_per_m2": -0.71, "asymmetry": 0.44}, "C5": {"Vzz_1e21_V_per_m2": 3.37, "asymmetry": 0.46}, "C6": {"Vzz_1e21_V_per_m2": -3.63, "asymmetry": 0.07}, "C7": {"Vzz_1e21_V_per_m2": 1.44, "asymmetry": 0.76}, "C8": {"Vzz_1e21_V_per_m2": -0.46, "asymmetry": 0.91}, "C9": {"Vzz_1e21_V_per_m2": 4.58, "asymmetry": 0.06}, "C10": {"Vzz_1e21_V_per_m2": 0.51, "asymmetry": 0.8}, "C11": {"Vzz_1e21_V_per_m2": -2.63, "asymmetry": 0.91}, "C12": {"Vzz_1e21_V_per_m2": 3.12, "asymmetry": 0.09}, "C13": {"Vzz_1e21_V_per_m2": -1.66, "asymmetry": 0.63}, "C14": {"Vzz_1e21_V_per_m2": -3.63, "asymmetry": 0.07}, "C15": {"Vzz_1e21_V_per_m2": 3.06, "asymmetry": 0.18}, "H1": {"Vzz_1e21_V_per_m2": 2.72, "asymmetry": 0.02, "isotope": "2H", "quadrupole_coupling_size_MHz": 0.188, "highest_NQR_line_MHz": 0.142}, "H2": {"Vzz_1e21_V_per_m2": 2.87, "asymmetry": 0.04, "isotope": "2H", "quadrupole_coupling_size_MHz": 0.198, "highest_NQR_line_MHz": 0.151}, "H3": {"Vzz_1e21_V_per_m2": 2.82, "asymmetry": 0.02, "isotope": "2H", "quadrupole_coupling_size_MHz": 0.195, "highest_NQR_line_MHz": 0.147}, "H4": {"Vzz_1e21_V_per_m2": 2.78, "asymmetry": 0.03, "isotope": "2H", "quadrupole_coupling_size_MHz": 0.192, "highest_NQR_line_MHz": 0.145}, "H5": {"Vzz_1e21_V_per_m2": 2.82, "asymmetry": 0.03, "isotope": "2H", "quadrupole_coupling_size_MHz": 0.195, "highest_NQR_line_MHz": 0.147}, "H6": {"Vzz_1e21_V_per_m2": 2.7, "asymmetry": 0.03, "isotope": "2H", "quadrupole_coupling_size_MHz": 0.187, "highest_NQR_line_MHz": 0.141}, "H7": {"Vzz_1e21_V_per_m2": 2.64, "asymmetry": 0.07, "isotope": "2H", "quadrupole_coupling_size_MHz": 0.183, "highest_NQR_line_MHz": 0.14}, "H8": {"Vzz_1e21_V_per_m2": 2.73, "asymmetry": 0.02, "isotope": "2H", "quadrupole_coupling_size_MHz": 0.189, "highest_NQR_line_MHz": 0.143}, "H9": {"Vzz_1e21_V_per_m2": 2.97, "asymmetry": 0.1, "isotope": "2H", "quadrupole_coupling_size_MHz": 0.205, "highest_NQR_line_MHz": 0.159}, "H10": {"Vzz_1e21_V_per_m2": 2.78, "asymmetry": 0.09, "isotope": "2H", "quadrupole_coupling_size_MHz": 0.192, "highest_NQR_line_MHz": 0.148}, "H11": {"Vzz_1e21_V_per_m2": 2.76, "asymmetry": 0.03, "isotope": "2H", "quadrupole_coupling_size_MHz": 0.191, "highest_NQR_line_MHz": 0.144}, "H12": {"Vzz_1e21_V_per_m2": 2.6, "asymmetry": 0.06, "isotope": "2H", "quadrupole_coupling_size_MHz": 0.18, "highest_NQR_line_MHz": 0.138}, "H13": {"Vzz_1e21_V_per_m2": 2.61, "asymmetry": 0.07, "isotope": "2H", "quadrupole_coupling_size_MHz": 0.181, "highest_NQR_line_MHz": 0.139}, "H14": {"Vzz_1e21_V_per_m2": 2.78, "asymmetry": 0.07, "isotope": "2H", "quadrupole_coupling_size_MHz": 0.192, "highest_NQR_line_MHz": 0.148}, "H15": {"Vzz_1e21_V_per_m2": 2.57, "asymmetry": 0.07, "isotope": "2H", "quadrupole_coupling_size_MHz": 0.178, "highest_NQR_line_MHz": 0.136}, "H16": {"Vzz_1e21_V_per_m2": 2.82, "asymmetry": 0.07, "isotope": "2H", "quadrupole_coupling_size_MHz": 0.195, "highest_NQR_line_MHz": 0.15}, "H17": {"Vzz_1e21_V_per_m2": 3.01, "asymmetry": 0.12, "isotope": "2H", "quadrupole_coupling_size_MHz": 0.208, "highest_NQR_line_MHz": 0.162}, "H18": {"Vzz_1e21_V_per_m2": 2.71, "asymmetry": 0.05, "isotope": "2H", "quadrupole_coupling_size_MHz": 0.187, "highest_NQR_line_MHz": 0.143}, "H19": {"Vzz_1e21_V_per_m2": 2.74, "asymmetry": 0.06, "isotope": "2H", "quadrupole_coupling_size_MHz": 0.189, "highest_NQR_line_MHz": 0.145}, "O": {"Vzz_1e21_V_per_m2": 17.2, "asymmetry": 0.57, "isotope": "17O", "quadrupole_coupling_size_MHz": 10.7, "highest_NQR_line_MHz": 3.03}, "N1": {"Vzz_1e21_V_per_m2": -8.52, "asymmetry": 0.11, "Vzz_axis": "at 53° to its shortest bond (to C)", "isotope": "14N", "quadrupole_coupling_size_MHz": 4.21, "highest_NQR_line_MHz": 3.27}, "N2": {"Vzz_1e21_V_per_m2": -8.21, "asymmetry": 0.07, "Vzz_axis": "towards a neighbouring C", "isotope": "14N", "quadrupole_coupling_size_MHz": 4.06, "highest_NQR_line_MHz": 3.11}, "N3": {"Vzz_1e21_V_per_m2": -9.59, "asymmetry": 0.03, "Vzz_axis": "at 87° to its shortest bond (to C)", "isotope": "14N", "quadrupole_coupling_size_MHz": 4.74, "highest_NQR_line_MHz": 3.6}}}, "ground_state": {"method": "r²SCAN+rVV10", "program": "dft", "energy_above_hull_meV_per_atom": 191, "magnetic_order": "none"}, "notes_on_the_results": {"notes": ["By Löwdin's projections, N1's p orbital along the axis of Vzz holds 1.59 electrons, and the two across it 1.17 each on average; N2's p orbital along the axis of Vzz holds 1.50 electrons, and the two across it 1.11 each on average; N3's p orbital along the axis of Vzz holds 1.59 electrons, and the two across it 1.16 each on average. These counts move charge from anions to cations, so they compare only between sites with like neighbours, and to about 0.03 electron. In our tests such counts followed large changes of a gradient, but not always those of about 10%.", "Where the asymmetry is near 1, Vzz's sign and axis say little.", "The remaining notes are on the crystal's structure and ground state.", "Its volume ends 8% smaller than in the measured structure from which it began. The calculation leaves out thermal and zero-point expansion.", "In our tests on crystals of molecules, so narrow a gap in r²SCAN+rVV10 was typically 25 to 40% narrower than HSE06's, which may itself be too narrow."]}, "run_times": {"this_property": ["r²SCAN+rVV10 single point with electric field gradients (76 atoms, 72 k-points): 28 s on 16 vCPUs (AMD EPYC).", "r²SCAN+rVV10 single point (76 atoms, 72 k-points): 31 s on 16 vCPUs (AMD EPYC).", "Together these used 16 vCPU-minutes."]}}